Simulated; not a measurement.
{"formula": "YCrO4", "space_group": "I4_122", "property": "band gap and magnetic moments under pressure", "method": {"name": "r²SCAN+U (U = 1 eV on Cr), from cells of slightly less and more volume with the shape and atoms relaxed, at 0 K", "program": "dft", "known_error": "In our tests of r²SCAN on nine mostly stiff crystals without moments, the gap's dE/d ln V was on average 1.0 eV from the measured one and its dE/dP 7 meV per GPa, though a soft crystal's error per GPa can be many times that, and those tests say nothing of a magnet's slopes."}, "notes": ["The remaining notes are on the crystal's structure and ground state.", "r²SCAN+U can choose the wrong magnetic order, or give one to a crystal that really has none.", "With a U, an order of the d orbitals can distort a crystal far more than it really does."], "caution": "Some of these results are doubtful; see the notes after them.", "structure": {"cell": {"a": 7.114, "c": 6.245}, "sites": [["Y", "4a", 0, 0, 0], ["Cr", "4b", 0, 0, 0.5], ["O", "16g", 0.0049, 0.6829, 0.9237]], "relaxed_in": "r²SCAN+U (U = 1 eV on Cr)", "starting_structure": "a measured one from the Crystallography Open Database"}, "values": {"gap_slope_with_pressure_meV_per_GPa": 1.8, "gap_slope_with_log_volume_eV": -0.24, "least_direct_gap_slope_with_log_volume_eV": 0.19, "log_moment_slope_with_log_volume": 0.36, "hydrostatic_bulk_modulus_GPa": 135}, "measured": ["The measured bulk modulus is 136 GPa, at room temperature, by high-pressure x-ray diffraction, on a powder (Errandonea et al., arXiv:1201.5249, 2012).", "A bulk modulus that is fitted to volumes under pressure depends on how fast the fit lets it rise with pressure, and can be off by several per cent. At room temperature it also tends to lie below its value at 0 K.", "Measured on YCrO4 (zircon, I41/amd): bulk modulus 136 GPa (powder, 300 K, high-pressure XRD)."], "ground_state": {"method": "r²SCAN+U", "program": "dft", "energy_above_hull_meV_per_atom": 0, "band_gap_eV": 0.39, "magnetic_order": "ferromagnetic"}, "notes_on_the_results": {"notes": ["With 1% less and more volume (steps of 0.01 in ln V), and the shape and atoms relaxed, in the same magnetic order, the pressure changes by +1.39 and −1.31 GPa, which is a bulk modulus of 135 GPa. Each 1% of volume changes a by 0.41% and c by 0.19%.", "The r²SCAN+U gap changes by +2 meV when squeezed and by −2 meV when stretched, so dE/d ln V is −0.24 eV and dE/dP is 1.8 meV per GPa.", "The least direct gap changes by −2 meV when squeezed and by +2 meV when stretched, so its dE/d ln V is 0.19 eV and its dE/dP is −1.4 meV per GPa.", "The integral of the spin density's size, which is 0.21 μB per atom, changes by −0.36% when squeezed and by +0.36% when stretched, so d ln m/d ln V is 0.36. The net moment doesn't change.", "A slope of under 1 eV in the volume is within the method's error, so even its sign is unsure.", "The remaining notes are on the crystal's structure and ground state.", "The crystal's structure is within 0.1 Å of space group I4_1/amd.", "The crystal's relaxation began in space group I4_1/amd with 12 atoms in the primitive cell, and didn't keep that symmetry.", "In our tests on oxides of tetravalent or pentavalent Cr, so narrow a gap in r²SCAN with a U was typically a quarter of HSE06's. So it may be several times too narrow, though the only one that we could set against measurement was too wide."]}, "run_times": {"this_property": ["r²SCAN+U relaxation in a fixed cell, 5 runs (12 atoms, 256 k-points, spin-polarised): from 12 s (1 step) to 26 s (4 steps) on 16 vCPUs (AMD EPYC), summing to 98 s.", "r²SCAN+U single point with band energies, 3 runs (12 atoms, 256 k-points, bands at 42 k-points, spin-polarised): 12 to 17 s each on 16 vCPUs (AMD EPYC), summing to 45 s.", "Together these used 38 vCPU-minutes."]}}